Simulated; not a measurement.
{"formula": "SrCoF4", "space_group": "I4_1/a", "property": "dielectric response", "method": {"name": "r²SCAN+U (U = 2.3 eV on Co) finite displacements for the vibrations and the Born charges, by forces and Berry phases, and HSE06 perturbation theory for the electronic permittivity, at 0 K, in its magnetic order", "program": "dft", "known_error": "In our tests of this method on magnetic insulators in which HSE06 gave a value, most of them with a U, the electronic permittivity was typically 5% from the measured one (12 crystals, whose mean errors reached 10%), and the static one typically 7% (15, many measured at room temperature, whose mean errors reached 21%)."}, "notes": ["Perturbation theory here doesn't take r²SCAN with spin, so the electronic permittivity is HSE06's, on the same structure.", "The indices and the reflectance, at normal incidence, hold well below the gap and above the vibrations, and the polarisability is by Clausius and Mossotti's relation. A single permittivity is a mean over directions, and the single index and the reflectance follow from the mean electronic permittivity. The principal indices are listed lowest first, and the birefringence is their spread.", "Tensors have x along a and y in the plane of a and b, and a Born tensor is that of the atom at its site's listed position, with a row for each direction of the field.", "The listed frequencies are harmonic, at Γ and transverse, with each degenerate set given once. Stability away from Γ wasn't calculated.", "The remaining notes are on the crystal's structure and ground state.", "In our tests on five chlorides and bromides, the gap in r²SCAN with a U was up to 1.5 eV too narrow. We have tested no fluoride, whose gap may be several eV too narrow.", "r²SCAN+U can choose the wrong magnetic order, or give one to a crystal that really has none."], "caution": "The crystal's structure or ground state is in some doubt; see the notes after the results.", "structure": {"origin_choice": 2, "cell": {"a": 5.464, "c": 11.523}, "sites": [["Sr", "4a", 0, 0.25, 0.125], ["Co", "4b", 0, 0.25, 0.625], ["F", "16f", 0.175, -0.0021, 0.2856]], "relaxed_in": "r²SCAN+U (U = 2.3 eV on Co)", "starting_structure": "a calculated one from the Alexandria database"}, "values": {"static_permittivity": 11.3, "electronic_permittivity": 2.2, "ionic_permittivity": 9.08, "refractive_index": 1.48, "principal_refractive_indices": [1.483, 1.485, 1.485], "birefringence": 0.002, "reflectance_below_the_gap": 0.038, "electronic_polarisability_Å3_per_formula_unit": 5.87, "static_permittivity_tensor": [[12.6, 0, 0], [0, 12.6, 0], [0, 0, 8.69]], "electronic_permittivity_tensor": [[2.2, 0, 0], [0, 2.2, 0], [0, 0, 2.2]], "born_charges_e": [{"site": "Sr", "mean": 2.47, "tensor": [[2.46, 0.04, 0], [-0.04, 2.46, 0], [0, 0, 2.48]]}, {"site": "Co", "mean": 2.14, "tensor": [[2.18, -0.04, 0], [0.04, 2.18, 0], [0, 0, 2.08]]}, {"site": "F", "mean": -1.15, "tensor": [[-1.1, -0.24, 0.03], [-0.24, -1.22, 0.23], [0.03, 0.24, -1.14]]}], "infrared_active_frequencies_cm-1": [70, 93, 161, 184, 249, 288, 406, 421], "permittivity_that_each_adds": [5.41, 1.15, 0.43, 0.3, 0.67, 0.43, 0.15, 0.53], "other_optical_frequencies_cm-1": [48, 106, 127, 146, 159, 171, 211, 215, 230, 279, 286, 334, 428, 440, 458, 464], "highest_polar_longitudinal_frequency_cm-1": 511}, "measured": ["Measured on SrCoF4 (phase not stated): refractive index 1.492 (at 589 nm, middle principal value).", "Measured on SrCoF4 (phase not stated): refractive index 1.477 (at 589 nm, least principal value)."], "ground_state": {"method": "r²SCAN+U", "program": "dft", "energy_above_hull_meV_per_atom": 37, "magnetic_order": "antiferromagnetic"}, "notes_on_the_results": {"notes": ["Of the 9.08 that the ions add to the mean permittivity, 5.41 comes from the vibration at 70 cm⁻¹ (kinetic energy 86% F and 12% Co) and 1.15 from that at 93 cm⁻¹ (64% F and 34% Co). The polar vibrations' mean frequency, weighted by what each adds and taken over inverse squares, is 84 cm⁻¹.", "The lowest optical vibration's kinetic energy is 55% Co and 37% F, and the highest one's 100% F.", "The structure's symmetry forbids piezoelectricity.", "For comparison, the crystal was relaxed again and calculated wholly in PBEsol, with a U of 3.32 eV on Co. Its volume there is 0.7% smaller. Its gap on the k-mesh is then 3.88 eV. That gives a mean electronic permittivity of 2.43 and a static one of 10.9, with the lowest vibration at 54 cm⁻¹. That relaxation, and any run in PBEsol with phonons or Berry phases, count in this record's times, but not in its values.", "The remaining notes are on the crystal's structure and ground state.", "Another structure of this formula, one built by analogy with a form of BaCoF₄, in space group Cmc2_1, lies 9 meV per atom below the crystal."]}, "run_times": {"this_property": ["r²SCAN+U finite-difference Γ-point phonons with their ground state (12 atoms, 75 k-points, spin-polarised): 4.0 min on 16 vCPUs (Intel Xeon).", "r²SCAN+U single point with Berry-phase polarisation, 3 runs (12 atoms, 5×5×5 k-mesh, spin-polarised): 16 to 33 s each on 4 vCPUs, summing to 74 s.", "r²SCAN+U single point with Berry-phase polarisation, 8 runs (12 atoms, 5×5×5 k-mesh, spin-polarised): 12 to 42 s each on 16 vCPUs, summing to 2.5 min.", "HSE06 single point (12 atoms, 16 k-points, spin-polarised): 42 s on 16 vCPUs (AMD EPYC).", "HSE06 DFPT permittivity and Born charges with their ground state (12 atoms, 16 k-points, further k-points of its own for the field's response, spin-polarised): 1.7 min on 16 vCPUs (AMD EPYC).", "PBEsol+U single point, 5 runs (12 atoms, spin-polarised): from 6 s (32 k-points, light settings) to 28 s (245 k-points) on 4 vCPUs (Intel Xeon), summing to 62 s.", "PBEsol+U search for the lowest filling of the orbitals, 2 runs (12 atoms, 16 k-points, spin-polarised, light settings): 5 to 13 s each on 4 vCPUs (Intel Xeon).", "PBEsol+U relaxation (12 atoms, 75 k-points, spin-polarised, 5 steps): 18 s on 4 vCPUs (Intel Xeon).", "PBEsol+U single point with band energies (12 atoms, 245 k-points, bands at 82 k-points, spin-polarised): 18 s on 16 vCPUs (AMD EPYC).", "PBEsol+U single point with band energies (12 atoms, 245 k-points, bands at 31 k-points, spin-polarised): 39 s on 4 vCPUs (Intel Xeon).", "PBEsol+U DFPT Γ-point phonons, permittivity and Born charges with their ground state (12 atoms, 75 k-points, further k-points of its own for the field's response, spin-polarised): 56 s on 16 vCPUs (Intel Xeon).", "Together these used 2.9 vCPU-hours."]}}